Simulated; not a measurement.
{"formula": "Y3PdO6", "space_group": "R-3", "property": "band gap", "method": {"name": "HSE06, without phonons or spin–orbit coupling", "program": "dft", "known_error": "In our one test on a magnet of a 4d or 5d metal HSE06's gap was about 2 eV wider than the measured one, and in 44 magnetic insulators of 3d metals it missed by 0.7 eV on average."}, "notes": ["Whether the gap is direct is judged in the zone of the magnetic cell, which is twice as large as the crystal's primitive cell and folds its bands.", "The remaining notes are on the crystal's structure and ground state.", "r²SCAN can choose the wrong magnetic order, or give one to a crystal that really has none."], "caution": "The crystal's structure or ground state is in some doubt; see the notes after the results.", "structure": {"cell": {"a": 9.504, "c": 10.855}, "sites": [["Y", "18f", 0.044, 0.268, 0.2044], ["Pd", "3a", 0, 0, 0], ["Pd", "3b", 0, 0, 0.5], ["O", "18f", 0.0286, 0.2272, 0.4039], ["O", "18f", 0.0291, 0.1804, 0.8845]], "relaxed_in": "r²SCAN", "starting_structure": "a calculated one from the Alexandria database"}, "values": {"band_gap_eV": 2.45, "gap_type": "direct", "least_direct_gap_eV": 2.45}, "ground_state": {"method": "r²SCAN", "program": "dft", "energy_above_hull_meV_per_atom": 87, "band_gap_eV": 1.22, "magnetic_order": "antiferromagnetic", "kind_of_order_is_decided_in_this_method": false}, "notes_on_the_results": {"notes": ["The remaining notes are on the crystal's structure and ground state.", "The magnetic order is undecided, since the lowest states are too close to rank with confidence.", "The gap depends on the order: in r²SCAN and on the same k-points, another state, with a net moment of 1.0 μB per formula unit, has a gap that is 0.08 eV narrower."]}, "run_times": {"this_property": ["HSE06 single point with band energies (40 atoms, 16 k-points, bands at 2 k-points, spin-polarised): 69 s on 32 vCPUs (AMD EPYC)."]}}